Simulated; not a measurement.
{"formula": "MgPd3Zn2", "space_group": "P4/mmm", "property": "electric field gradients and quadrupole couplings", "method": {"name": "r²SCAN", "program": "our DFT code", "known_error": "In our tests on 74 crystals, 83 quadrupole couplings of various elements lay typically 10% from the measured ones, and within 25% four times in five, though small ones can be far off."}, "notes": ["The gradients are for atoms at rest. Vzz is the tensor's principal value of largest size. A coupling is the size of eQVzz/h, for the isotope's tabulated quadrupole moment Q (Stone, IAEA, INDC(NDS)-0833, 2021). A site's number counts its element's sites in the structure's order."], "caution": "Some of these results are doubtful; see the notes after them.", "structure": {"cell": {"a": 2.941, "c": 10.063}, "sites": [["Mg", "1a", 0, 0, 0], ["Pd", "1d", 0.5, 0.5, 0.5], ["Pd", "2h", 0.5, 0.5, 0.1806], ["Zn", "2g", 0, 0, 0.3385]], "relaxed_in": "r²SCAN", "starting_structure": "a calculated one from the Alexandria database"}, "values": {"sites": {"Mg": {"Vzz_1e21_V_per_m2": -0.63, "asymmetry": 0.0, "isotope": "25Mg", "quadrupole_coupling_size_MHz": 3.05, "highest_NQR_line_MHz": 0.914}, "Pd1": {"Vzz_1e21_V_per_m2": 1.9, "asymmetry": 0.0, "isotope": "105Pd", "quadrupole_coupling_size_MHz": 30.4, "highest_NQR_line_MHz": 9.11}, "Pd2": {"Vzz_1e21_V_per_m2": 4.62, "asymmetry": 0.0, "isotope": "105Pd", "quadrupole_coupling_size_MHz": 73.8, "highest_NQR_line_MHz": 22.1}, "Zn": {"Vzz_1e21_V_per_m2": -1.69, "asymmetry": 0.0, "Vzz_axis": "along c", "isotope": "67Zn", "quadrupole_coupling_size_MHz": 4.98, "highest_NQR_line_MHz": 1.5}}}, "ground_state": {"method": "r²SCAN", "program": "our DFT code", "energy_above_hull_meV_per_atom": 8, "magnetic_order": "none"}, "notes_on_the_results": {"notes": ["The gradient at Pd1 and Pd2 is what is left of large parts that cancel. In our repeats of gradients over 0.3 × 10²¹ V/m² that passed our other checks, our DFT code's and VASP's sizes differed by over a quarter at 3 of 36 sites of Pd and 12 of 55 of Pt.", "At Mg, Pd1 and Pd2, a coarser mesh of k-points may change the gradient by up to a quarter, or by 0.04 × 10²¹ V/m² where it is small."]}, "run_times": {"this_property": ["Our DFT code, r²SCAN single point with electric field gradients (6 atoms, 4,500 k-points): 14 s on 16 vCPUs (AMD EPYC).", "Our DFT code, r²SCAN single point with electric field gradients (6 atoms, 2,250 k-points): 26 s on 4 vCPUs (AMD EPYC).", "Together these used 5.5 vCPU-minutes."]}}